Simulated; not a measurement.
{"formula": "OsS2", "space_group": "Pa-3", "property": "the gap in a hybrid whose share of exact exchange follows the crystal's screening", "method": {"name": "a dielectric-dependent hybrid, starting from the crystal as relaxed in r²SCAN", "program": "dft", "run_in": "DD-r²SCANH", "by_quantity": ["band gap: DD-r²SCANH; without spin–orbit coupling, which may invert its bands"], "in_general": "DD-r²SCANH is r²SCAN with a share 1/ε∞ of exact exchange at every range. Elements beyond Ni bring spin–orbit coupling, except beside some lanthanides. Zero-point motion, narrowing wide gaps by up to 1 eV, is omitted. Allowing for both, over 39 solids (Riemelmoser et al., 2026, Nat. Commun. 17, 8323) its mean error was 0.1 eV for gaps under 4.5 eV and 0.4 above. HSE06 rivals it only below 2 eV. The DFT code gives the permittivity and the levels, and our own scripts find the band edges among them.", "caveats": ["This hybrid has no fitted number, but its authors chose r²SCAN as its base by agreement with measured band gaps, and this crystal may have been among those compared."]}, "notes": ["The DFT code calculated the crystal as relaxed in r²SCAN, with no atom moved, in the dielectric-dependent hybrid DD-r²SCANH, which here is r²SCAN with 6.8% exact exchange at every range.", "That share is the inverse of the electronic permittivity, which by perturbation theory in r²SCAN is 14.6."], "caution": "Some of these results are doubtful; see the notes after them.", "values": {"band_gap_by_DD-r²SCANH_in_eV": null, "excess_of_the_least_direct_gap_over_the_band_gap_by_DD-r²SCANH_in_eV": null, "electronic_permittivity_by_r²SCAN": 14.64}, "structure": {"cell": {"a": 5.638}, "sites": [["Os", "4a", 0, 0, 0], ["S", "8c", 0.385, 0.385, 0.385]], "relaxed_in": "r²SCAN", "starting_structure": "a measured one from the Crystallography Open Database"}, "notes_on_the_results": {"notes": ["Band gap in DD-r²SCANH, without spin–orbit coupling: 0.51 eV, indirect, from a point near k = (0.45, 0, 0) to Γ. The least direct gap is 0.87 eV, at Γ. Here k is in the reciprocal axes of the conventional cell.", "The gap with the coupling isn't given. The coupling leaves r²SCAN with a gap of only 0.08 eV, so this calculation can't rule out that it inverts the bands, which this hybrid would misjudge."]}, "run_times": {"this_calculation": ["r²SCAN DFPT permittivity and Born charges with their ground state (12 atoms, 250 k-points, 360-point k-mesh for the field's response in a reduced basis, 1,600-point k-mesh for the sum of the electric susceptibility): 2.8 min on 16 vCPUs (AMD EPYC).", "r²SCAN-based global hybrid single point, 2 runs (12 atoms, 5×5×5 k-mesh): 14 to 25 s each on 16 vCPUs.", "r²SCAN-based global hybrid single point with band energies, 2 runs (12 atoms, 5×5×5 k-mesh, bands at 3 k-points): 43 to 48 s each on 16 vCPUs.", "Together these used 80 vCPU-minutes."]}}